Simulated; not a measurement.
{"formula": "Ca2Zn2GeSi", "space_group": "P-6m2", "property": "optical response and colour of a metal", "method": {"name": "r²SCAN", "program": "dft", "known_error": "In our tests on 21 metals, its reflectance near 633 nm missed the measured one by 4 percentage points in the median, but by 19 to 28 in copper, TiN and AuAl₂, and in an earlier test by 38 in VN."}, "notes": ["The spectrum is that of independent particles, without local fields or spin–orbit coupling. The free electrons' damping isn't calculated, but taken as 0.1 eV. The transitions between bands are smeared by 0.1 eV, and their lifetimes, which would smooth peaks and dips, are left out.", "A reflectance is a flat surface's at normal incidence, and the colour is that of its mirror reflection in daylight. They and ε are means over polarisations. The film is free-standing and has that mean ε, and the sunlight is AM1.5G. The sphere is far smaller than the wavelength, and a value for a range is a mean over photon energy. The dip is the lowest clear local minimum from 390 to 750 nm, and its place is only rough."], "caution": "Some of these results are doubtful; see the notes after them.", "values": {"unscreened_plasma_energy_of_free_electrons_eV": null, "polarisation_of_plasmon_and_onset": "none, as they are those of the mean ε", "lowest_plasmon_eV": null, "interband_onset_eV": null, "reflectance_percent": {"450 nm": 48, "550 nm": 59, "633 nm": 58, "650 nm": 56}, "permittivity_at_633_nm": {"ε1": 18, "ε2": 25}, "dip_in_reflectance": {"wavelength_nm": 730, "reflectance_percent": 49}, "interband_ε2": {"0.5 eV": 1.7, "0.75 eV": 0.07, "1 eV": 0.07, "1.25 eV": 22, "1.5 eV": 27, "2 eV": 27, "3 eV": 10, "5 eV": 7.8}, "colour_CIELAB": {"L*": 81, "a*": -4, "b*": 10, "C*": 11}, "sunlight_absorbed_by_an_opaque_piece_percent": 49, "daylight_through_a_10_nm_film_percent": 16, "width_of_hyperbolic_range_eV": 0.0, "absorption_of_a_small_sphere_in_water_um2_per_um3": {"400 to 700 nm": 16, "700 to 1350 nm": 2.2}, "mean_interband_ε2_from_800_to_2500_nm": 10}, "structure": {"cell": {"a": 4.226, "c": 8.272}, "sites": [["Ca", "2g", 0, 0, 0.249], ["Zn", "1c", "1/3", "2/3", 0], ["Zn", "1f", "2/3", "1/3", 0.5], ["Ge", "1d", "1/3", "2/3", 0.5], ["Si", "1e", "2/3", "1/3", 0]], "relaxed_in": "r²SCAN", "starting_structure": "a calculated one from the Open Quantum Materials Database"}, "ground_state": {"method": "r²SCAN", "program": "dft", "energy_above_hull_meV_per_atom": 1, "magnetic_order": "none"}, "notes_on_the_results": {"notes": ["In this method it is a semimetal, whose few free carriers depend on how the Fermi level is smeared. Their plasma energy comes out about 1.4 eV (1.6 across c and 1.1 along c), which is too rough to count as a value, and the plasmon gets none either.", "Up to 8 eV, the mean ε₂ of the transitions between bands has local peaks of 34 at 1.4 eV, 29 at 2.2 eV and 14 at 3.7 eV. It is already over 1 at 0.3 eV, the lowest energy that is looked at, so no onset is given. But it falls under 1 higher up. Counting only energies below 5 eV, it stays there longest from 0.55 eV, and that stretch ends at 1.09 eV.", "At 633 nm, by axis, ε is 30 + 29i across c and −7.6 + 18i along c. Depending on the polarisation, it reflects 56% across c and 61% along c, a contrast of 5 points.", "Between 0.5 and 5 eV, a small sphere of it in water absorbs with its most prominent peak at 3.16 eV, where its cross-section for each volume is 29 μm² per μm³ and ε is −0.13 + 10i for the polarisation that absorbs most. By 5 eV that cross-section has risen further, to 58. The sphere's plasmon needs ε₁ near −3.5 and a small ε₂.", "From 3.70 eV to 5.52 eV, ε₁ is negative for one polarisation and positive for another, and that is the widest of several such stretches. But to count as hyperbolic it has to be larger in size than ε₂ in both, and no such range is 0.05 eV wide. Within that stretch it comes nearest at 4.15 eV, where ε is −4.9 + 13i across c and 2.6 + 6.6i along c."]}, "run_times": {"this_property": ["r²SCAN single point with independent-particle optics (6 atoms, 600 k-points, 79 bands, k·p interpolation between the k-points): 44 s on 4 vCPUs (AMD EPYC)."]}}